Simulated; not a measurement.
{"formula": "MgGaF5", "space_group": "C222_1", "property": "lattice thermal conductivity", "of": {"temperature_K": 300}, "method": {"name": "the phonons' Boltzmann equation with three-phonon, four-phonon and isotope scattering, and wave-like tunnelling between branches, on forces from r²SCAN", "program": "The DFT code, phono3py 4.13 and FourPhonon 1.3, with our own scripts for the force constants", "known_error": "In our test of r²SCAN near 300 K on 44 crystals that are bonded in three dimensions, it lay typically 13% above single crystals' measured values and 50% above polycrystals', and one in ten was off by a factor of 2."}, "notes": ["The crystal is taken as perfectly ordered, and any mixing of its elements on one kind of site, as in a solid solution, would usually lower the conductivity, and greatly if their masses differ widely.", "The conductivity is a mean over directions, for the perfect lattice as it is at 0 K, whether or not that survives to this temperature.", "The force constants were fitted to the forces in 100 randomly displaced supercells, with Born charges found by perturbation theory with r²SCAN.", "The strongest bonds set the cubic forces' share, which says little of a loosely held atom.", "The carriers' medians are weighted by the heat that each mode carries, and that of the free path needn't be the product of the other two. These medians follow whichever modes still carry the heat, so more scattering can raise them.", "Branches are counted from the lowest at each wavevector.", "The phonons' mesh has 594 wavevectors, and a listed mode's share of the heat is that of all its equivalent wavevectors together. The modes nearest Γ also stand for the longer waves that the mesh misses, so their shares, and those of the lowest frequencies, depend on the mesh.", "Tunnelling between branches is in the conductivity, and is left out of the shares of the heat and of the medians.", "An element's sites are numbered in the order in which the structure lists them.", "Wavevectors q are in the reciprocal axes of the conventional cell. After ≡ comes the shortest equivalent one.", "The remaining notes are on the crystal's structure and ground state.", "The gap of a halide in r²SCAN is typically 25 to 35% too narrow, by our tests."], "structure": {"cell": {"a": 4.744, "b": 14.141, "c": 4.575}, "sites": [["Mg", "4b", 0, 0.1887, 0.25], ["Ga", "4b", 0, 0.4083, 0.25], ["F", "4a", 0.6626, 0, 0], ["F", "8c", 0.1716, 0.3026, 0.0338], ["F", "8c", 0.1953, 0.1018, 0.9973]], "relaxed_in": "r²SCAN", "starting_structure": "a calculated one, made by putting other elements into a structure from the Materials Project or the Crystallography Open Database and relaxing it with the learned potential PET-OMat"}, "values": {"conductivity_W_per_m_K": 6.0, "conductivity_by_axis_W_per_m_K": {"a": 5.6, "b": 5.3, "c": 7.0}, "isotopically_pure_conductivity_W_per_m_K": 6.0, "conductivity_in_100_nm_grains_W_per_m_K": 4.1, "conductivity_by_axis_within_one_100_nm_grain_W_per_m_K": {"a": 3.9, "b": 3.4, "c": 5.1}, "frequency_below_which_heat_is_carried_in_100_nm_grains_cm-1": {"50%": 78, "90%": 244}, "percent_of_heat_by_the_lowest_three_branches_in_100_nm_grains": 72, "lattice_thermal_diffusivity_mm2_per_s": 1.9, "isochoric_heat_capacity_MJ_per_m3_K": 3.06, "heat_carriers": {"median_free_path_nm": 37, "median_speed_km_per_s": 3.1, "median_lifetime_ps": 11, "percent_of_heat_capacity_that_carries_half_the_heat": 0.67}, "frequency_below_which_heat_is_carried_cm-1": {"50%": 63, "90%": 198}, "percent_of_heat_by_frequency_cm-1": {"0 to 50": 36, "50 to 100": 42, "100 to 150": 9, "150 to 200": 4, "200 to 250": 4, "250 to 300": 2, "over 300": 5}, "percent_of_heat_by_branch": {"1": 35, "2": 22, "3": 24, "4": 3, "5": 1, "6": 1, "7 to 42": 14}, "modes_that_carry_the_most_heat": [{"branch": 3, "at": "q = (0, 0, 1/11)", "equivalent_wavevectors": 2, "frequency_cm-1": 39, "speed_km_per_s": 5.8, "lifetime_ps": 39, "percent_of_heat": 3.4}, {"branch": 3, "at": "q = (0, 1/3, 0)", "equivalent_wavevectors": 2, "frequency_cm-1": 48, "speed_km_per_s": 5.9, "lifetime_ps": 28, "percent_of_heat": 3.2}, {"branch": 1, "at": "q = (1/9, 0, 1/11)", "equivalent_wavevectors": 4, "frequency_cm-1": 29, "speed_km_per_s": 2.9, "lifetime_ps": 63, "percent_of_heat": 2.7}, {"branch": 1, "at": "q = (1/9, 1/3, 1/11)", "equivalent_wavevectors": 8, "frequency_cm-1": 40, "speed_km_per_s": 3.1, "lifetime_ps": 28, "percent_of_heat": 2.6}, {"branch": 1, "at": "q = (0, 1/3, 1/11)", "equivalent_wavevectors": 4, "frequency_cm-1": 33, "speed_km_per_s": 3.1, "lifetime_ps": 49, "percent_of_heat": 2.5}, {"branch": 3, "at": "q = (1/9, 1/3, 0)", "equivalent_wavevectors": 4, "frequency_cm-1": 62, "speed_km_per_s": 5.3, "lifetime_ps": 16, "percent_of_heat": 2.4}, {"branch": 3, "at": "q = (1/9, 0, 0)", "equivalent_wavevectors": 2, "frequency_cm-1": 43, "speed_km_per_s": 5.3, "lifetime_ps": 24, "percent_of_heat": 2.2}, {"branch": 1, "at": "q = (1/9, 0, 0)", "equivalent_wavevectors": 2, "frequency_cm-1": 25, "speed_km_per_s": 3.1, "lifetime_ps": 68, "percent_of_heat": 2.1}], "heat_capacity_weighted_anharmonic_linewidth_percent_of_frequency": 2.0, "cubic_forces_at_classical_thermal_displacements_percent_of_harmonic": 19, "four_phonon_percent_of_heat_carrying_phonons_scattering": 6, "tunnelling_percent_of_conductivity": 8}, "ground_state": {"method": "r²SCAN", "program": "dft", "energy_above_hull_meV_per_atom": 17, "magnetic_order": "none"}, "notes_on_the_results": {"notes": ["The conductivity would be 6% higher without four-phonon scattering, and unchanged in the relaxation-time approximation.", "Our own correction for the longest sound waves, which phono3py's mesh samples poorly, gives 14% of the conductivity.", "The grains' walls are taken to scatter every phonon. The conductivity in grains includes 0.48 W/(m K) of tunnelling, which was calculated again with the walls' scattering added to the modes' widths. The values by axis within one grain include tunnelling.", "Tunnelling isn't calculated again for the mean values without four-phonon scattering and with one isotope of each element, but is held at 0.48 W/(m K).", "By the fitted force constants, the lowest optical mode at Γ is 116 cm⁻¹, moving the atoms mostly along a, with 55% of its kinetic energy on Ga and 38% on F (25% on F3 and 11% on F2); and the lowest mode of the waves that double the cell, at the zone-boundary point q = (1, 0, 0) ≡ (0, 1, 0), is 59 cm⁻¹, moving the atoms mostly along a, with 50% of its kinetic energy on F (26% on F2 and 19% on F3), 36% on Ga and 14% on Mg. A mode can be low because its atoms are heavy, so these shares needn't show which atom is held most loosely.", "A separate calculation of its harmonic spectrum, by frozen waves, found no imaginary mode at its own wavevectors."]}, "run_times": {"this_property": ["Drawing of randomly displaced supercells: 2 s on 4 vCPUs (AMD EPYC).", "r²SCAN single point, 36 runs: from 10 s (42 atoms, 6 k-points) to 22 s (70 atoms, 4 k-points) on 4 vCPUs (AMD EPYC), summing to 9.6 min.", "r²SCAN single point, 68 runs: from 7 s (56 atoms, 2×2×2 k-mesh) to 30 s (70 atoms, 12 k-points) on 16 vCPUs (AMD EPYC), summing to 10 min.", "r²SCAN DFPT permittivity and Born charges with their ground state (14 atoms, 75 k-points, further k-points of its own for the field's response): 9 s on 16 vCPUs (AMD EPYC).", "phono3py and FourPhonon, phonon Boltzmann transport with three-phonon scattering and randomly sampled four-phonon processes, after a fit of force constants to given forces (14 atoms, 594 three-phonon q-points): 4.1 min on 16 vCPUs (AMD EPYC).", "Together these used 4.6 vCPU-hours."]}}